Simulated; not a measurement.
{"formula": "InVF6", "space_group": "R-3", "property": "orbital make-up of the electronic states", "method": {"name": "r²SCAN+U (U = 1 eV on V), with Löwdin's projections of the states", "program": "our DFT code", "known_error": "In our tests on eleven compounds of Cr to Ni, VASP's U, which acts on other orbitals than our DFT code's, gave the d states 1 to 9 points more of the valence edge, in one made the lowest empty state another band's, and moved the d states' centre up by up to 0.4 eV and the anion's p down by up to 0.6 in the five where those were compared, while another choice of orbitals often changes a share by 10 to 60% of itself."}, "notes": ["Our DFT code projects the states on free atoms' orbitals, made orthogonal by Löwdin's method, and our own script averages over energy, so counts and shares are approximate.", "A shell's centre is the mean energy of the middle 80% of its filled states, over all its element's atoms, and its marks are the means around their 10% and 90% points. Its count includes its share of the bonds, so a formally empty shell has one too.", "What a shell has below the lowest energy that is counted, as in the 2s bands of N, O and F, is left out, so its count can be short.", "Energies are from the valence-band top, and states are counted down to −12 eV, or −17 for In 5s. A shell may have gaps between its marks, so its centre is a mean and needn't be a level. Weight in a distant band can pull a mark far out, and the centre too.", "The U lowers the filled states of the shell that it acts on and raises the empty ones, so these figures depend on its size.", "The shares of the highest filled and the lowest empty state are means over any states that are degenerate with them. Those within 0.3 eV can differ, since a flatter band nearby can outweigh that state.", "The rest of the states lies in shells that aren't named, such as most elements' outer s, or in no orbital, as between the atoms. Most metals' empty p shells aren't projected on, so their neighbours' counts and shares take in part of that weight.", "These states are calculated without spin–orbit coupling, which would split In 5p.", "The remaining notes are on the crystal's structure and ground state.", "In our tests on five chlorides and bromides, the gap in r²SCAN with a U was up to 1.5 eV too narrow. We have tested no fluoride, whose gap may be several eV too narrow.", "r²SCAN+U can choose the wrong magnetic order, or give one to a crystal that really has none."], "caution": "The crystal's structure or ground state is in some doubt; see the notes after the results.", "values": {"filled_shells": {"In 5s": {"electrons_per_atom": 0.4, "centre_eV": -7.52, "lower_mark_eV": -7.7, "upper_mark_eV": -6.0}, "In 5p": {"electrons_per_atom": 0.5, "centre_eV": -5.81, "lower_mark_eV": -6.5, "upper_mark_eV": -4.3}, "V 3d": {"electrons_per_atom": 2.9, "centre_eV": -2.25, "lower_mark_eV": -6.1, "upper_mark_eV": 0.0}, "F 2p": {"electrons_per_atom": 5.6, "centre_eV": -4.61, "lower_mark_eV": -6.4, "upper_mark_eV": -3.6}}, "shares_within_0.3_eV_of_the_valence_band_top_percent": {"V 3d": 81, "F 2p": 17, "In 5s": 1, "In 5p": 1, "the rest": 1}, "shares_within_0.3_eV_of_the_conduction_band_bottom_percent": {"V 3d": 88, "F 2p": 10, "In 5p": 1, "the rest": 1}, "shares_of_the_highest_filled_state_percent": {"V 3d": 79, "F 2p": 20, "the rest": 1}, "shares_of_the_lowest_empty_state_percent": {"V 3d": 87, "F 2p": 10, "In 5s": 1, "the rest": 2}, "other_spins_edge_below_the_valence_band_top_eV": 3.45, "other_spins_edge_above_the_conduction_band_bottom_eV": 1.23, "top_and_bottom_have_opposite_spins": false}, "structure": {"cell": {"a": 5.184, "c": 13.989}, "sites": [["In", "3a", 0, 0, 0], ["V", "3b", 0, 0, 0.5], ["F", "18f", 0.0454, 0.3475, 0.0859]], "relaxed_in": "r²SCAN+U (U = 1 eV on V)", "starting_structure": "a calculated one from the Open Quantum Materials Database"}, "ground_state": {"method": "r²SCAN+U", "program": "our DFT code", "energy_above_hull_meV_per_atom": 1, "magnetic_order": "ferromagnetic", "kind_of_order_is_decided_in_this_method": false}, "notes_on_the_results": {"notes": ["The remaining notes are on the crystal's structure and ground state.", "The magnetic order is undecided, since the lowest states are too close to rank with confidence.", "The electrons with a U may settle in several states, and this is the lowest that a search found in this cell."]}, "run_times": {"this_property": ["Our DFT code, r²SCAN+U single point with density of states (8 atoms, 6×6×6 k-mesh, 13×13×13 k-mesh for the density of states, spin-polarised): 25 s on 16 vCPUs (AMD EPYC)."]}}